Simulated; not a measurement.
{"formula": "Ba3As2P", "space_group": "P-62m", "property": "spin–orbit splittings at the band edges", "method": {"name": "r²SCAN with spin–orbit coupling", "program": "dft", "known_error": "In our tests on 11 semiconductors with no atom heavier than tellurium, r²SCAN's split-off energies were typically 5% under the measured ones (in Carrier and Wei, arXiv:cond-mat/0403409), while its gaps are usually too narrow, and its spin splittings have had only one test against measurement (Sakano et al., arXiv:1205.3005)."}, "notes": ["The bands, and so the gap, were made self-consistent with spin–orbit coupling, with no atom moved."], "caution": "The crystal's structure or ground state is in some doubt; see the notes after the results.", "values": {"r²SCAN_gap_without_the_coupling_eV": 0.64, "r²SCAN_gap_with_the_coupling_eV": 0.58, "valence_top_at": "Γ", "conduction_bottom_at": "A", "valence_spin_splitting_meV": 0, "valence_spin_splitting_coefficient_α_eV_Å": "under 0.05", "conduction_spin_splitting_meV": 0, "conduction_spin_splitting_coefficient_α_eV_Å": "under 0.05"}, "structure": {"cell": {"a": 8.61, "c": 6.492}, "sites": [["Ba", "3f", 0.2983, 0, 0], ["Ba", "3g", 0.6453, 0, 0.5], ["As", "4h", "1/3", "2/3", 0.1951], ["P", "2e", 0, 0, 0.3267]], "relaxed_in": "r²SCAN+rVV10", "starting_structure": "a calculated one from the Open Quantum Materials Database"}, "ground_state": {"method": "r²SCAN+rVV10", "program": "dft", "energy_above_hull_meV_per_atom": 9, "magnetic_order": "none"}, "notes_on_the_results": {"notes": ["Without the coupling, neither edge is a threefold level that lies clear of the other bands, so no split-off energy is given.", "Spins at the valence edge: the band's two branches lie within 1 meV of each other. Near Γ they have no splitting that is linear in k, or one with a coefficient under 0.05 eV Å. The fit gives about 0.014, which is too small to be resolved here.", "Spins at the conduction edge: the band's two branches lie within 1 meV of each other. Near A they have no splitting that is linear in k, or one with a coefficient under 0.05 eV Å.", "The remaining notes are on the crystal's structure and ground state.", "At its size, the gap in r²SCAN+rVV10 is typically 20 to 40% too narrow, by our tests, and can be under half the real one."]}, "run_times": {"this_property": ["r²SCAN single point, 2 runs (12 atoms): 19 s (36 k-points) and 37 s (150 k-points) on 4 vCPUs (AMD EPYC).", "r²SCAN single point with band energies (12 atoms, 80 k-points, bands at 64 k-points): 19 s on 16 vCPUs (AMD EPYC).", "r²SCAN single point with band energies, 2 runs (12 atoms, 80 k-points): 16 s (bands at 6 k-points) and 18 s (bands at 13 k-points) on 4 vCPUs (AMD EPYC).", "r²SCAN+SOC single point with band energies (12 atoms, 80 k-points, with a search for the band edges over many further k-points): 70 s on 16 vCPUs (AMD EPYC).", "Together these used 30 vCPU-minutes."]}}